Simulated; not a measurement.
{"formula": "CsCuPuCl6", "space_group": "C2", "property": "magnetic ground state among collinear orders", "method": {"name": "r²SCAN+U+rVV10 (U = 3 eV on Cu)", "program": "dft", "known_error": "It can choose the wrong order, or give one to a crystal that really has none, and on three antiferromagnets of divalent Cu in our tests, r²SCAN with a U made the strongest coupling 1.3 to 1.9 times the measured one."}, "notes": ["The moments are spins alone, and a site's is that within a sphere whose radius is about 0.4 of its atom's shortest bond.", "The values with spin–orbit coupling rest on a further run, with no atom moved and the spins started along c. All the others leave it out. A small change in an actinide's spin doesn't show that the coupling matters little.", "A partly filled 5f shell has several states in r²SCAN, and a calculation can end in one that is up to 0.1 eV per atom above the lowest, with another gap and another ranking of the magnetic orders.", "The moments on plutonium are the spins alone, without the orbital moment, which opposes the spin and is usually as large or larger. The real moments on plutonium, and their order, may be quite different, or they may vanish.", "r²SCAN puts the filled 5f levels of plutonium too high and the empty ones too low, so the real gap may be much wider than r²SCAN's, as it was by 1.5 to 2 eV in our tests of three dioxides."], "caution": "Some of these results are doubtful; see the notes after them.", "values": {"magnetic_order": "ferromagnetic", "kind_of_order_is_decided_in_this_method": false, "net_moment_μB_per_formula_unit": 4.0, "magnetisation_T": 0.17, "site_moments_μB": {"Cu": -0.05, "Pu": 3.87}, "with_spin_orbit": {"sizes_of_spin_moments_μB": {"Pu": 3.68}, "net_spin_moment_μB_per_formula_unit": 3.85}, "without_it_on_the_same_k_points": {"sizes_of_spin_moments_μB": {"Pu": 3.87}, "net_spin_moment_μB_per_formula_unit": 4.0}, "list_of_orders": [{"order": "parallel spins", "energy_meV_per_magnetic_atom": 0}, {"order": "spins opposed in none of the Pu–Pu pairs at 6.41 Å and all at 6.88 Å", "energy_meV_per_magnetic_atom": 0.3}, {"order": "spins opposed in all of the Pu–Pu pairs at 6.41 Å and all at 6.88 Å", "energy_meV_per_magnetic_atom": 1.4}, {"order": "spins opposed in half of the Pu–Pu pairs at 6.41 Å and all at 6.88 Å", "energy_meV_per_magnetic_atom": 1.5}]}, "structure": {"cell": {"a": 8.479, "b": 9.606, "c": 6.875, "beta": 106.13}, "sites": [["Cs", "2a", 0, 0, 0], ["Cu", "2b", 0, 0.189, 0.5], ["Pu", "2b", 0, 0.5283, 0.5], ["Cl", "4c", 0.0845, 0.3285, 0.7765], ["Cl", "4c", 0.1152, 0.698, 0.7908], ["Cl", "4c", 0.2016, 0.0171, 0.5396]], "relaxed_in": "r²SCAN+U+rVV10 (U = 3 eV on Cu)", "starting_structure": "a calculated one from the Alexandria database"}, "ground_state": {"method": "r²SCAN+U+rVV10", "program": "dft", "energy_above_hull_meV_per_atom": 33}, "notes_on_the_results": {"notes": ["By their coarse meshes of k-points, the list's energies can be several meV off.", "The crystal's relaxation moved far from the starting structure.", "The crystal's relaxation began in space group P312 with 9 atoms in the primitive cell, and didn't keep that symmetry.", "The magnetic order is undecided, since the lowest states are too close to rank with confidence. One of them has opposed spins and no net moment, and the values are for another.", "This is the lowest state found from six collinear starts. The list's distances and energies, per Pu, are from rougher runs with fewer k-points, on the structure relaxed from parallel spins. With the full k-points, and relaxed only where that promised a gain, the best other state lies 0.4 meV per Pu higher. In the rougher runs, an opposed order at +1.5 meV per Pu has a gap in r²SCAN+U+rVV10 that is 0.06 eV wider than parallel spins'. The list leaves out further states, from +1.5 up."]}}